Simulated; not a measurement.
{"formula": "La6IO12", "space_group": "R-3", "property": "magnetic ordering temperature, exchange couplings and magnons", "method": {"name": "r²SCAN linear response, with a classical Monte Carlo", "program": "The DFT code and UppASD 6.0.2", "known_error": "Our tests had too few crystals with such spins to give its error, but a weak ferromagnet's temperature can be over ten times too high."}, "notes": ["These values belong to the calculated collinear order, which may well not be the real one, and another order would have others.", "The spins are turned slightly, with all the electrons free to relax, and the energy is mapped on E = −Σ J e·e over pairs of unit vectors, so a positive J favours parallel spins.", "The response is on a k-mesh of 343 points, with 202 empty bands and a smearing of 0.1 eV.", "The Curie–Weiss temperature is much rougher than an ordering temperature, and can have the wrong sign where couplings compete.", "An element's sites are numbered as they come in the structure.", "The values leave out spin–orbit coupling.", "The remaining notes are on the crystal's structure and ground state.", "Without a U, r²SCAN can turn an insulating oxide or halide with moments into a metal.", "r²SCAN can give a metal moments that are too large, or that the real one lacks, and can choose the wrong order."], "caution": "Some of these results are doubtful; see the notes after them.", "values": {"curie_temperature_K": null}, "structure": {"cell": {"a": 10.397, "c": 9.988}, "sites": [["La", "18f", 0.0452, 0.2537, 0.6474], ["I", "3a", 0, 0, 0], ["O", "18f", 0.0359, 0.2271, 0.4044], ["O", "18f", 0.0428, 0.1826, 0.8921]], "relaxed_in": "r²SCAN", "starting_structure": "a calculated one from the Alexandria database"}, "ground_state": {"method": "r²SCAN", "program": "dft", "energy_above_hull_meV_per_atom": 35, "magnetic_order": "ferromagnetic", "kind_of_order_is_decided_in_this_method": false}, "notes_on_the_results": {"notes": ["None of the figures below is given as a value, since its spins lie on molecules or small clusters, whose atoms turn together, and the model takes each atom for a spin of its own.", "An oxide or a halide without a gap is often a false metal, whose couplings can be far from the real crystal's.", "In this calculation it is a metal. Its spins are I 0.32 and O2 0.10 μB, with what they induce around them.", "The chief couplings in meV, each with the first atom's number of such neighbours: I–O2 +14.8 (6 at 2.03 Å); O2–O2 +5.2 (2 at 2.76 Å), +5.5 (2 at 2.98 Å), +0.12 (1 at 3.12 Å), +6.5 (1 at 4.06 Å). They are chosen by strength, number and nearness, and the strongest left out is I–I −0.8 (6 at 6.86 Å).", "All of one atom's couplings add up to: I +76.7, O2 +39.3 meV. The model fades them out between 7 and 14 Å, and each sum is of the faded ones, though the chief couplings are given whole.", "Cooled in UppASD, the model ends in another collinear order, 5.0 meV per spin below this order. That gain is 18.3% of the cooled state's energy. In that state the I–O2 pairs at 6.58 Å that are parallel in this order have a mean cosine of −1.00, and the I–I pairs at 6.86 Å that are parallel in this order have a mean cosine of −1.00.", "In a classical Monte Carlo (UppASD) the cooled state orders at 78 K, against 231 K in mean field. That state isn't the collinear order that was calculated. Moments this small change their size as they turn, which the model leaves out, so the temperatures may be wrong by a factor of two or more. The Curie–Weiss temperature is +153 K.", "The remaining notes are on the crystal's structure and ground state.", "The magnetic order is undecided, since a rougher run with opposed spins, which are slight within the atomic spheres, ended near or below parallel spins and wasn't followed up."]}, "run_times": {"this_property": ["r²SCAN single point (19 atoms, 54 k-points, spin-polarised, light settings): 24 s on 4 vCPUs (Intel Xeon).", "r²SCAN single point with exchange couplings (19 atoms, 7×7×7 k-mesh, spin-polarised): 93 min on 16 vCPUs (Intel Xeon).", "UppASD, classical Heisenberg Monte Carlo temperature scan with the model's ground state (7 spins and 856 couplings per cell, supercells of some thousands of spins): 26 s on 16 vCPUs (AMD EPYC).", "Together these used 25 vCPU-hours."]}}